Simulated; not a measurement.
{"material": "amorphous Zr₀.₇Ti₀.₃O₁.₇₁N₀.₁₉ on 4H-SiC", "family": "amorphous insulators on GaN and silicon carbide", "design": {"channel": "4H-SiC", "host": "Zr", "guest": "Ti", "share": 0.3, "nitrogen": 0.1}, "what": "one periodic stack of amorphous Zr₀.₇Ti₀.₃O₁.₇₁N₀.₁₉ and 4H-SiC(0001), with two interfaces", "formula": "Ti10Zr23C120H24N8O66Si120", "method": "Quenched from the melt with the learned potential PET-MAD, and partly relaxed in r²SCAN with the channel's inner planes held. The barriers use this stack's line-up, HSE06 edges for the channel, and dielectric-dependent PBE0 edges for the vibrating glass. The channel is two mirrored halves, whose backs are capped with hydrogen and face each other across a gap.", "check_against_measurements": {"summary": "Barriers for holes were compared with 18 photoemission values from three groups, mostly of simple oxides on GaN. A change of insulator within one group's values was 0.63 eV off, against 1.03 eV for predicting no change, but among the metal oxides alone it was hardly better than predicting no change. Barriers for electrons failed the same check (1.6 eV off, no better than no change), and oxynitrides, the interface's own dipole and the other properties are unchecked.", "properties": {"barrier for holes": {"bar": "missed, with an error in a change of 0.63 eV, where 0.5 was allowed and predicting no change gives 1.03", "least_change_taken_as_resolved": "0.65 eV"}}, "failed": {"barrier for electrons": "an error in a change of 1.63 eV, against a bar of 0.50 and 1.60 for predicting no change"}}, "known_limit": "Against 12 measured cases on GaN and SiC, ten of this method's conduction edges were within about 0.8 eV, as often high as low. MgO's was about 3 eV too low, and that of an oxide of Al and Ti 1.5 eV too high. So a change in the barrier for electrons between insulators was no better than predicting none.", "caveats": ["By our own rule, a cell is partly crystallised if its cations' strongest Bragg peak is over half a perfect crystal's. Glassy ones have 0.15 to 0.4 of it, and some lie between.", "The hybrid's gaps of these glasses can miss those of real films by about 2 eV either way. Silica's is 9.9 eV against a measured 8.9 (Afanas'ev and Stesmans, 2000), and MgO's barriers on GaN are 2.3 eV for holes and 0.1 for electrons, against a measured 1.2 and 2.8 (Supardan and colleagues, 2019)."], "quench_ps": 14.1, "partly_crystallised": false, "strongest_bragg_peak_of_the_cations": 0.488, "barriers_ev": {"electrons": -0.253, "holes": 1.567}, "r2scan_gap_at_one_k_point_ev": 1.822, "largest_force_left_ev_angstrom": 0.316, "structure_from_learned_potential": {"lattice_angstrom": [[9.228, 5.328, 0.0], [-9.228, 5.328, 0.0], [0.0, 0.0, 43.701]], "sites_fractional": [["Si", 0.9978, 0.5, 0.6275], ["Si", 0.1617, 0.8326, 0.6273], ["Si", 0.9987, 0.0028, 0.6267], ["Si", 0.1644, 0.3324, 0.628], ["Si", 0.3302, 0.6685, 0.6277], ["Si", 0.3322, 0.1672, 0.6273], ["Si", 0.4996, 0.5022, 0.6278], ["Si", 0.6652, 0.8384, 0.6273], ["Si", 0.5008, 0.0026, 0.6268], ["Si", 0.6651, 0.3346, 0.6278], ["Si", 0.8309, 0.6673, 0.6256], ["Si", 0.8329, 0.1689, 0.6275], ["C", 0.1634, 0.6671, 0.613], ["C", 0.3312, 0.999, 0.6135], ["C", 0.1664, 0.1675, 0.6128], ["C", 0.3317, 0.5012, 0.6141], ["C", 0.4976, 0.8344, 0.6129], ["C", 0.4987, 0.3346, 0.6131], ["C", 0.665, 0.6701, 0.613], ["C", 0.8327, 0.0028, 0.6127], ["C", 0.6665, 0.1689, 0.6127], ["C", 0.8318, 0.5005, 0.6127], ["C", 0.9981, 0.8352, 0.6126], ["C", 0.9993, 0.3345, 0.6131], ["Si", 0.1659, 0.6666, 0.5697], ["Si", 0.333, 0.9996, 0.5698], ["Si", 0.1667, 0.167, 0.5696], ["Si", 0.3329, 0.5, 0.5702], ["Si", 0.4996, 0.8335, 0.5696], ["Si", 0.4998, 0.3335, 0.5698], ["Si", 0.6661, 0.6673, 0.5696], ["Si", 0.8332, 0.0006, 0.5695], ["Si", 0.6668, 0.1672, 0.5696], ["Si", 0.833, 0.4997, 0.5695], ["Si", 0.9998, 0.8337, 0.5694], ["Si", 0.9997, 0.3335, 0.5698], ["C", 0.1667, 0.5, 0.5552], ["C", 0.3333, 0.8333, 0.5552], ["C", 0.1667, 1.0, 0.5552], ["C", 0.3333, 0.3333, 0.5552], ["C", 0.5, 0.6667, 0.5552], ["C", 0.5, 0.1667, 0.5552], ["C", 0.6667, 0.5, 0.5552], ["C", 0.8333, 0.8333, 0.5552], ["C", 0.6667, 1.0, 0.5552], ["C", 0.8333, 0.3333, 0.5552], ["C", 0.0, 0.6667, 0.5552], ["C", 0.0, 0.1667, 0.5552], ["Si", 0.1667, 0.5, 0.5119], ["Si", 0.3333, 0.8333, 0.5119], ["Si", 0.1667, 1.0, 0.5119], ["Si", 0.3333, 0.3333, 0.5119], ["Si", 0.5, 0.6667, 0.5119], ["Si", 0.5, 0.1667, 0.5119], ["Si", 0.6667, 0.5, 0.5119], ["Si", 0.8333, 0.8333, 0.5119], ["Si", 0.6667, 1.0, 0.5119], ["Si", 0.8333, 0.3333, 0.5119], ["Si", 0.0, 0.6667, 0.5119], ["Si", 0.0, 0.1667, 0.5119], ["C", 0.1667, 0.6667, 0.4974], ["C", 0.3333, 0.0, 0.4974], ["C", 0.1667, 0.1667, 0.4974], ["C", 0.3333, 0.5, 0.4974], ["C", 0.5, 0.8333, 0.4974], ["C", 0.5, 0.3333, 0.4974], ["C", 0.6667, 0.6667, 0.4974], ["C", 0.8333, 0.0, 0.4974], ["C", 0.6667, 0.1667, 0.4974], ["C", 0.8333, 0.5, 0.4974], ["C", 0.0, 0.8333, 0.4974], ["C", 0.0, 0.3333, 0.4974], ["Si", 0.1667, 0.6667, 0.4542], ["Si", 0.3333, 0.0, 0.4542], ["Si", 0.1667, 0.1667, 0.4542], ["Si", 0.3333, 0.5, 0.4542], ["Si", 0.5, 0.8333, 0.4542], ["Si", 0.5, 0.3333, 0.4542], ["Si", 0.6667, 0.6667, 0.4542], ["Si", 0.8333, 0.0, 0.4542], ["Si", 0.6667, 0.1667, 0.4542], ["Si", 0.8333, 0.5, 0.4542], ["Si", 0.0, 0.8333, 0.4542], ["Si", 0.0, 0.3333, 0.4542], ["C", 1.0, 0.5, 0.44], ["C", 0.1667, 0.8333, 0.44], ["C", 0.0, 0.0, 0.44], ["C", 0.1667, 0.3333, 0.44], ["C", 0.3333, 0.6667, 0.44], ["C", 0.3333, 0.1667, 0.44], ["C", 0.5, 0.5, 0.44], ["C", 0.6667, 0.8333, 0.44], ["C", 0.5, 1.0, 0.44], ["C", 0.6667, 0.3333, 0.44], ["C", 0.8333, 0.6667, 0.44], ["C", 0.8333, 0.1667, 0.44], ["Si", 1.0, 0.5, 0.3966], ["Si", 0.1667, 0.8333, 0.3966], ["Si", 0.0, 0.0, 0.3966], ["Si", 0.1667, 0.3333, 0.3966], ["Si", 0.3333, 0.6667, 0.3966], ["Si", 0.3333, 0.1667, 0.3966], ["Si", 0.5, 0.5, 0.3966], ["Si", 0.6667, 0.8333, 0.3966], ["Si", 0.5, 1.0, 0.3966], ["Si", 0.6667, 0.3333, 0.3966], ["Si", 0.8333, 0.6667, 0.3966], ["Si", 0.8333, 0.1667, 0.3966], ["C", 0.1667, 0.6667, 0.3822], ["C", 0.3333, 0.0, 0.3822], ["C", 0.1667, 0.1667, 0.3822], ["C", 0.3333, 0.5, 0.3822], ["C", 0.5, 0.8333, 0.3822], ["C", 0.5, 0.3333, 0.3822], ["C", 0.6667, 0.6667, 0.3822], ["C", 0.8333, 0.0, 0.3822], ["C", 0.6667, 0.1667, 0.3822], ["C", 0.8333, 0.5, 0.3822], ["C", 0.0, 0.8333, 0.3822], ["C", 0.0, 0.3333, 0.3822], ["H", 0.1667, 0.6667, 0.3577], ["H", 0.3333, 0.0, 0.3577], ["H", 0.1667, 0.1667, 0.3577], ["H", 0.3333, 0.5, 0.3577], ["H", 0.5, 0.8333, 0.3577], ["H", 0.5, 0.3333, 0.3577], ["H", 0.6667, 0.6667, 0.3577], ["H", 0.8333, 0.0, 0.3577], ["H", 0.6667, 0.1667, 0.3577], ["H", 0.8333, 0.5, 0.3577], ["H", 0.0, 0.8333, 0.3577], ["H", 0.0, 0.3333, 0.3577], ["Si", 0.0034, 0.5062, 0.9991], ["Si", 0.1662, 0.8339, 0.9986], ["Si", 0.9997, 0.0061, 0.9985], ["Si", 0.167, 0.3375, 0.0018], ["Si", 0.336, 0.6656, 0.9986], ["Si", 0.3289, 0.1689, 0.9999], ["Si", 0.5, 0.5014, 0.9996], ["Si", 0.666, 0.8362, 0.9991], ["Si", 0.4955, 0.0029, 0.0005], ["Si", 0.6668, 0.3353, 0.9996], ["Si", 0.8309, 0.6676, 0.9995], ["Si", 0.8286, 0.1661, 0.9981], ["C", 0.1704, 0.6697, 0.0137], ["C", 0.3298, 0.0018, 0.0141], ["C", 0.1648, 0.1689, 0.015], ["C", 0.3353, 0.5021, 0.0149], ["C", 0.499, 0.8357, 0.0135], ["C", 0.4991, 0.3345, 0.0137], ["C", 0.6652, 0.6691, 0.0138], ["C", 0.8322, 0.0021, 0.0136], ["C", 0.6648, 0.1679, 0.0139], ["C", 0.8343, 0.5023, 0.014], ["C", 0.9993, 0.8362, 0.0125], ["C", 0.9962, 0.3345, 0.0131], ["Si", 0.1676, 0.6673, 0.0571], ["Si", 0.3325, 0.0001, 0.0574], ["Si", 0.1663, 0.1667, 0.0577], ["Si", 0.3341, 0.5007, 0.0578], ["Si", 0.4996, 0.8335, 0.0572], ["Si", 0.4998, 0.3336, 0.0573], ["Si", 0.6664, 0.6672, 0.0573], ["Si", 0.8332, 0.0004, 0.0571], ["Si", 0.6667, 0.1669, 0.0573], ["Si", 0.8338, 0.5004, 0.0573], ["Si", 0.9999, 0.834, 0.0568], ["Si", 0.9986, 0.3333, 0.057], ["C", 0.1667, 0.5, 0.0719], ["C", 0.3333, 0.8333, 0.0719], ["C", 0.1667, 1.0, 0.0719], ["C", 0.3333, 0.3333, 0.0719], ["C", 0.5, 0.6667, 0.0719], ["C", 0.5, 0.1667, 0.0719], ["C", 0.6667, 0.5, 0.0719], ["C", 0.8333, 0.8333, 0.0719], ["C", 0.6667, 1.0, 0.0719], ["C", 0.8333, 0.3333, 0.0719], ["C", 0.0, 0.6667, 0.0719], ["C", 0.0, 0.1667, 0.0719], ["Si", 0.1667, 0.5, 0.1152], ["Si", 0.3333, 0.8333, 0.1152], ["Si", 0.1667, 1.0, 0.1152], ["Si", 0.3333, 0.3333, 0.1152], ["Si", 0.5, 0.6667, 0.1152], ["Si", 0.5, 0.1667, 0.1152], ["Si", 0.6667, 0.5, 0.1152], ["Si", 0.8333, 0.8333, 0.1152], ["Si", 0.6667, 1.0, 0.1152], ["Si", 0.8333, 0.3333, 0.1152], ["Si", 0.0, 0.6667, 0.1152], ["Si", 0.0, 0.1667, 0.1152], ["C", 0.1667, 0.6667, 0.1297], ["C", 0.3333, 0.0, 0.1297], ["C", 0.1667, 0.1667, 0.1297], ["C", 0.3333, 0.5, 0.1297], ["C", 0.5, 0.8333, 0.1297], ["C", 0.5, 0.3333, 0.1297], ["C", 0.6667, 0.6667, 0.1297], ["C", 0.8333, 0.0, 0.1297], ["C", 0.6667, 0.1667, 0.1297], ["C", 0.8333, 0.5, 0.1297], ["C", 0.0, 0.8333, 0.1297], ["C", 0.0, 0.3333, 0.1297], ["Si", 0.1667, 0.6667, 0.1729], ["Si", 0.3333, 0.0, 0.1729], ["Si", 0.1667, 0.1667, 0.1729], ["Si", 0.3333, 0.5, 0.1729], ["Si", 0.5, 0.8333, 0.1729], ["Si", 0.5, 0.3333, 0.1729], ["Si", 0.6667, 0.6667, 0.1729], ["Si", 0.8333, 0.0, 0.1729], ["Si", 0.6667, 0.1667, 0.1729], ["Si", 0.8333, 0.5, 0.1729], ["Si", 0.0, 0.8333, 0.1729], ["Si", 0.0, 0.3333, 0.1729], ["C", 1.0, 0.5, 0.1871], ["C", 0.1667, 0.8333, 0.1871], ["C", 0.0, 0.0, 0.1871], ["C", 0.1667, 0.3333, 0.1871], ["C", 0.3333, 0.6667, 0.1871], ["C", 0.3333, 0.1667, 0.1871], ["C", 0.5, 0.5, 0.1871], ["C", 0.6667, 0.8333, 0.1871], ["C", 0.5, 1.0, 0.1871], ["C", 0.6667, 0.3333, 0.1871], ["C", 0.8333, 0.6667, 0.1871], ["C", 0.8333, 0.1667, 0.1871], ["Si", 1.0, 0.5, 0.2305], ["Si", 0.1667, 0.8333, 0.2305], ["Si", 0.0, 0.0, 0.2305], ["Si", 0.1667, 0.3333, 0.2305], ["Si", 0.3333, 0.6667, 0.2305], ["Si", 0.3333, 0.1667, 0.2305], ["Si", 0.5, 0.5, 0.2305], ["Si", 0.6667, 0.8333, 0.2305], ["Si", 0.5, 1.0, 0.2305], ["Si", 0.6667, 0.3333, 0.2305], ["Si", 0.8333, 0.6667, 0.2305], ["Si", 0.8333, 0.1667, 0.2305], ["C", 0.1667, 0.6667, 0.2449], ["C", 0.3333, 0.0, 0.2449], ["C", 0.1667, 0.1667, 0.2449], ["C", 0.3333, 0.5, 0.2449], ["C", 0.5, 0.8333, 0.2449], ["C", 0.5, 0.3333, 0.2449], ["C", 0.6667, 0.6667, 0.2449], ["C", 0.8333, 0.0, 0.2449], ["C", 0.6667, 0.1667, 0.2449], ["C", 0.8333, 0.5, 0.2449], ["C", 0.0, 0.8333, 0.2449], ["C", 0.0, 0.3333, 0.2449], ["H", 0.1667, 0.6667, 0.2694], ["H", 0.3333, 0.0, 0.2694], ["H", 0.1667, 0.1667, 0.2694], ["H", 0.3333, 0.5, 0.2694], ["H", 0.5, 0.8333, 0.2694], ["H", 0.5, 0.3333, 0.2694], ["H", 0.6667, 0.6667, 0.2694], ["H", 0.8333, 0.0, 0.2694], ["H", 0.6667, 0.1667, 0.2694], ["H", 0.8333, 0.5, 0.2694], ["H", 0.0, 0.8333, 0.2694], ["H", 0.0, 0.3333, 0.2694], ["Zr", 0.4644, 0.6109, 0.8201], ["O", 0.9963, 0.0016, 0.6644], ["O", 0.5639, 0.8338, 0.7323], ["O", 0.1437, 0.8239, 0.6656], ["O", 0.7517, 0.1969, 0.7836], ["Ti", 0.8363, 0.3456, 0.6899], ["O", 0.4918, 0.2649, 0.9074], ["O", 0.1712, 0.8331, 0.9608], ["O", 0.1987, 0.6225, 0.9049], ["Zr", 0.4641, 0.1438, 0.696], ["O", 0.6054, 0.5843, 0.9061], ["O", 0.7353, 0.3995, 0.8389], ["O", 0.4779, 0.7685, 0.7908], ["O", 0.4988, 0.0055, 0.9045], ["Zr", 0.6588, 0.0011, 0.806], ["O", 0.6624, 0.7985, 0.8428], ["O", 0.1904, 0.3058, 0.7328], ["O", 0.1639, 0.2866, 0.8487], ["O", 0.5487, 0.3411, 0.7217], ["O", 0.485, 0.2285, 0.8002], ["O", 0.2244, 0.8219, 0.8436], ["O", 0.3703, 0.8972, 0.7161], ["N", 0.6696, 0.3382, 0.6675], ["Zr", 0.967, 0.8334, 0.6942], ["O", 0.3496, 0.6494, 0.9613], ["O", 0.8064, 0.1491, 0.9604], ["O", 0.9057, 0.8362, 0.894], ["O", 0.9921, 0.4936, 0.6655], ["Zr", 0.5955, 0.2303, 0.7594], ["Ti", 0.9119, 0.1222, 0.8663], ["Zr", 0.1298, 0.4266, 0.7541], ["Zr", 0.707, 0.4975, 0.9324], ["O", 0.4895, 0.0091, 0.9622], ["Zr", 0.101, 0.9134, 0.8723], ["O", 0.0098, 0.2553, 0.8982], ["Zr", 0.8801, 0.3737, 0.8114], ["O", 0.5068, 0.5043, 0.9613], ["O", 0.1952, 0.1085, 0.9036], ["Ti", 0.6171, 0.4204, 0.8146], ["N", 0.7276, 0.4328, 0.7783], ["Ti", 0.4269, 0.5768, 0.9317], ["O", 0.5152, 0.0159, 0.6648], ["Ti", 0.736, 0.8559, 0.741], ["O", 0.9555, 0.0003, 0.8446], ["O", 0.8378, 0.4895, 0.7152], ["Ti", 0.093, 0.7264, 0.808], ["O", 0.1526, 0.315, 0.665], ["Ti", 0.0797, 0.6673, 0.9307], ["N", 0.2465, 0.8615, 0.7829], ["Zr", 0.369, 0.0188, 0.8182], ["Zr", 0.7054, 0.7859, 0.8881], ["O", 0.5109, 0.7681, 0.908], ["N", 0.023, 0.5585, 0.7833], ["O", 0.8134, 0.1566, 0.8378], ["O", 0.783, 0.9233, 0.7823], ["Ti", 0.3987, 0.8242, 0.7571], ["Zr", 0.0422, 0.1912, 0.7005], ["O", 0.6681, 0.3412, 0.9622], ["Zr", 0.1603, 0.458, 0.876], ["O", 0.5114, 0.0115, 0.7762], ["O", 0.3077, 0.4519, 0.7916], ["Ti", 0.1765, 0.2681, 0.8073], ["Zr", 0.6446, 0.9908, 0.935], ["O", 0.658, 0.1621, 0.7158], ["O", 0.3376, 0.1592, 0.6647], ["O", 0.0228, 0.5317, 0.9619], ["O", 0.2891, 0.0966, 0.8509], ["O", 0.3142, 0.1625, 0.9624], ["N", 0.2133, 0.8654, 0.9032], ["Zr", 0.8435, 0.8183, 0.8155], ["O", 0.9771, 0.3371, 0.72], ["N", 0.829, 0.1695, 0.6676], ["O", 0.0306, 0.2873, 0.7913], ["N", 0.3029, 0.4142, 0.9072], ["O", 0.2544, 0.6376, 0.7386], ["O", 0.9666, 0.7542, 0.8377], ["O", 0.0283, 0.4626, 0.8452], ["O", 0.9043, 0.5742, 0.9122], ["Zr", 0.3669, 0.2943, 0.879], ["O", 0.5157, 0.5094, 0.665], ["Zr", 0.6585, 0.5114, 0.6946], ["O", 0.7702, 0.0048, 0.8955], ["O", 0.8163, 0.6546, 0.9623], ["Zr", 0.3612, 0.819, 0.8808], ["O", 0.3466, 0.6297, 0.854], ["O", 0.8301, 0.6697, 0.6635], ["O", 0.1739, 0.347, 0.9646], ["O", 0.971, 0.7955, 0.7807], ["Ti", 0.6792, 0.0123, 0.6895], ["Zr", 0.3562, 0.054, 0.9288], ["O", 0.0699, 0.7654, 0.7241], ["O", 0.6647, 0.8634, 0.6646], ["O", 0.4697, 0.4309, 0.8412], ["Zr", 0.8811, 0.6045, 0.7543], ["O", 0.6583, 0.8432, 0.9613], ["O", 0.3704, 0.1083, 0.7402], ["O", 0.0694, 0.0173, 0.7206], ["O", 0.5074, 0.9707, 0.8388], ["N", 0.7775, 0.7132, 0.7243], ["O", 0.6618, 0.6219, 0.804], ["Zr", 0.1718, 0.9831, 0.7562], ["O", 0.8289, 0.0156, 0.7162], ["Zr", 0.1125, 0.2014, 0.9329], ["Zr", 0.2164, 0.7201, 0.6977], ["O", 0.1745, 0.1064, 0.791], ["O", 0.3178, 0.678, 0.6648], ["O", 0.0062, 0.0326, 0.9613]]}, "structure_after_r2scan": {"lattice_angstrom": [[9.228, 5.328, 0.0], [-9.228, 5.328, 0.0], [0.0, 0.0, 43.701]], "sites_fractional": [["Si", 0.9972, 0.4939, 0.6265], ["Si", 0.1672, 0.8284, 0.6273], ["Si", 0.0001, 0.9965, 0.6277], ["Si", 0.1626, 0.326, 0.6284], ["Si", 0.3307, 0.6617, 0.6271], ["Si", 0.3319, 0.1636, 0.6271], ["Si", 0.5009, 0.4981, 0.6282], ["Si", 0.6642, 0.8328, 0.6275], ["Si", 0.4999, 0.9986, 0.6272], ["Si", 0.6657, 0.3307, 0.6278], ["Si", 0.8328, 0.6632, 0.6256], ["Si", 0.8325, 0.1628, 0.6277], ["C", 0.1644, 0.6621, 0.6129], ["C", 0.3322, 0.9964, 0.6132], ["C", 0.1654, 0.1625, 0.6131], ["C", 0.3316, 0.4951, 0.6143], ["C", 0.4973, 0.8304, 0.613], ["C", 0.499, 0.331, 0.6132], ["C", 0.6661, 0.6664, 0.6132], ["C", 0.8337, 0.9972, 0.6134], ["C", 0.6666, 0.1644, 0.613], ["C", 0.832, 0.4966, 0.6124], ["C", 0.0011, 0.831, 0.6132], ["C", 0.9989, 0.329, 0.6128], ["Si", 0.166, 0.6658, 0.5696], ["Si", 0.3331, 0.9992, 0.5697], ["Si", 0.1663, 0.166, 0.5698], ["Si", 0.3329, 0.4986, 0.5702], ["Si", 0.4995, 0.8329, 0.5697], ["Si", 0.4999, 0.333, 0.5699], ["Si", 0.6663, 0.6668, 0.5697], ["Si", 0.8336, 0.9997, 0.5698], ["Si", 0.6668, 0.1665, 0.5698], ["Si", 0.8328, 0.4989, 0.5694], ["Si", 0.0005, 0.8333, 0.5696], ["Si", 0.9996, 0.3322, 0.5697], ["C", 0.1667, 0.5, 0.5552], ["C", 0.3333, 0.8333, 0.5552], ["C", 0.1667, 1.0, 0.5552], ["C", 0.3333, 0.3333, 0.5552], ["C", 0.5, 0.6667, 0.5552], ["C", 0.5, 0.1667, 0.5552], ["C", 0.6667, 0.5, 0.5552], ["C", 0.8333, 0.8333, 0.5552], ["C", 0.6667, 1.0, 0.5552], ["C", 0.8333, 0.3333, 0.5552], ["C", 0.0, 0.6667, 0.5552], ["C", 0.0, 0.1667, 0.5552], ["Si", 0.1667, 0.5, 0.5119], ["Si", 0.3333, 0.8333, 0.5119], ["Si", 0.1667, 1.0, 0.5119], ["Si", 0.3333, 0.3333, 0.5119], ["Si", 0.5, 0.6667, 0.5119], ["Si", 0.5, 0.1667, 0.5119], ["Si", 0.6667, 0.5, 0.5119], ["Si", 0.8333, 0.8333, 0.5119], ["Si", 0.6667, 1.0, 0.5119], ["Si", 0.8333, 0.3333, 0.5119], ["Si", 0.0, 0.6667, 0.5119], ["Si", 0.0, 0.1667, 0.5119], ["C", 0.1667, 0.6667, 0.4974], ["C", 0.3333, 0.0, 0.4974], ["C", 0.1667, 0.1667, 0.4974], ["C", 0.3333, 0.5, 0.4974], ["C", 0.5, 0.8333, 0.4974], ["C", 0.5, 0.3333, 0.4974], ["C", 0.6667, 0.6667, 0.4974], ["C", 0.8333, 0.0, 0.4974], ["C", 0.6667, 0.1667, 0.4974], ["C", 0.8333, 0.5, 0.4974], ["C", 0.0, 0.8333, 0.4974], ["C", 0.0, 0.3333, 0.4974], ["Si", 0.1667, 0.6667, 0.4542], ["Si", 0.3333, 0.0, 0.4542], ["Si", 0.1667, 0.1667, 0.4542], ["Si", 0.3333, 0.5, 0.4542], ["Si", 0.5, 0.8333, 0.4542], ["Si", 0.5, 0.3333, 0.4542], ["Si", 0.6667, 0.6667, 0.4542], ["Si", 0.8333, 0.0, 0.4542], ["Si", 0.6667, 0.1667, 0.4542], ["Si", 0.8333, 0.5, 0.4542], ["Si", 0.0, 0.8333, 0.4542], ["Si", 0.0, 0.3333, 0.4542], ["C", 1.0, 0.5, 0.44], ["C", 0.1667, 0.8333, 0.44], ["C", 0.0, 0.0, 0.44], ["C", 0.1667, 0.3333, 0.44], ["C", 0.3333, 0.6667, 0.44], ["C", 0.3333, 0.1667, 0.44], ["C", 0.5, 0.5, 0.44], ["C", 0.6667, 0.8333, 0.44], ["C", 0.5, 1.0, 0.44], ["C", 0.6667, 0.3333, 0.44], ["C", 0.8333, 0.6667, 0.44], ["C", 0.8333, 0.1667, 0.44], ["Si", 1.0, 0.5, 0.3966], ["Si", 0.1667, 0.8333, 0.3966], ["Si", 0.0, 0.0, 0.3966], ["Si", 0.1667, 0.3333, 0.3966], ["Si", 0.3333, 0.6667, 0.3966], ["Si", 0.3333, 0.1667, 0.3966], ["Si", 0.5, 0.5, 0.3966], ["Si", 0.6667, 0.8333, 0.3966], ["Si", 0.5, 1.0, 0.3966], ["Si", 0.6667, 0.3333, 0.3966], ["Si", 0.8333, 0.6667, 0.3966], ["Si", 0.8333, 0.1667, 0.3966], ["C", 0.1667, 0.6667, 0.3822], ["C", 0.3333, 0.0, 0.3822], ["C", 0.1667, 0.1667, 0.3822], ["C", 0.3333, 0.5, 0.3822], ["C", 0.5, 0.8333, 0.3822], ["C", 0.5, 0.3333, 0.3822], ["C", 0.6667, 0.6667, 0.3822], ["C", 0.8333, 0.0, 0.3822], ["C", 0.6667, 0.1667, 0.3822], ["C", 0.8333, 0.5, 0.3822], ["C", 0.0, 0.8333, 0.3822], ["C", 0.0, 0.3333, 0.3822], ["H", 0.1667, 0.6667, 0.3577], ["H", 0.3333, 0.0, 0.3577], ["H", 0.1667, 0.1667, 0.3577], ["H", 0.3333, 0.5, 0.3577], ["H", 0.5, 0.8333, 0.3577], ["H", 0.5, 0.3333, 0.3577], ["H", 0.6667, 0.6667, 0.3577], ["H", 0.8333, 0.0, 0.3577], ["H", 0.6667, 0.1667, 0.3577], ["H", 0.8333, 0.5, 0.3577], ["H", 0.0, 0.8333, 0.3577], ["H", 0.0, 0.3333, 0.3577], ["Si", 0.9993, 0.5059, 0.9999], ["Si", 0.1696, 0.8351, 0.9996], ["Si", 0.9995, 0.0048, 0.9996], ["Si", 0.1705, 0.3394, 1.0], ["Si", 0.3303, 0.6666, 0.9996], ["Si", 0.3308, 0.1673, 0.9987], ["Si", 0.4995, 0.5039, 0.9997], ["Si", 0.6666, 0.8352, 0.0006], ["Si", 0.502, 0.004, 0.0008], ["Si", 0.6697, 0.3383, 0.9985], ["Si", 0.8331, 0.6699, 0.0002], ["Si", 0.8328, 0.1688, 0.9992], ["C", 0.1667, 0.6688, 0.0147], ["C", 0.3343, 0.0031, 0.0139], ["C", 0.1673, 0.1704, 0.0141], ["C", 0.3344, 0.5036, 0.0148], ["C", 0.4984, 0.8343, 0.0139], ["C", 0.4997, 0.3351, 0.0124], ["C", 0.6665, 0.6689, 0.0142], ["C", 0.833, 0.0025, 0.0144], ["C", 0.6682, 0.1711, 0.014], ["C", 0.8331, 0.5032, 0.0146], ["C", 0.0019, 0.8374, 0.0131], ["C", 0.0006, 0.3369, 0.0127], ["Si", 0.1666, 0.667, 0.0576], ["Si", 0.3334, 0.0005, 0.0574], ["Si", 0.1669, 0.1674, 0.0573], ["Si", 0.3335, 0.5006, 0.0577], ["Si", 0.4993, 0.8331, 0.0574], ["Si", 0.4999, 0.3334, 0.0567], ["Si", 0.6664, 0.6668, 0.0575], ["Si", 0.8333, 0.0005, 0.0575], ["Si", 0.6671, 0.1677, 0.0573], ["Si", 0.8331, 0.5003, 0.0575], ["Si", 0.0005, 0.834, 0.0571], ["Si", 0.9999, 0.3338, 0.057], ["C", 0.1667, 0.5, 0.0719], ["C", 0.3333, 0.8333, 0.0719], ["C", 0.1667, 1.0, 0.0719], ["C", 0.3333, 0.3333, 0.0719], ["C", 0.5, 0.6667, 0.0719], ["C", 0.5, 0.1667, 0.0719], ["C", 0.6667, 0.5, 0.0719], ["C", 0.8333, 0.8333, 0.0719], ["C", 0.6667, 1.0, 0.0719], ["C", 0.8333, 0.3333, 0.0719], ["C", 0.0, 0.6667, 0.0719], ["C", 0.0, 0.1667, 0.0719], ["Si", 0.1667, 0.5, 0.1152], ["Si", 0.3333, 0.8333, 0.1152], ["Si", 0.1667, 1.0, 0.1152], ["Si", 0.3333, 0.3333, 0.1152], ["Si", 0.5, 0.6667, 0.1152], ["Si", 0.5, 0.1667, 0.1152], ["Si", 0.6667, 0.5, 0.1152], ["Si", 0.8333, 0.8333, 0.1152], ["Si", 0.6667, 1.0, 0.1152], ["Si", 0.8333, 0.3333, 0.1152], ["Si", 0.0, 0.6667, 0.1152], ["Si", 0.0, 0.1667, 0.1152], ["C", 0.1667, 0.6667, 0.1297], ["C", 0.3333, 0.0, 0.1297], ["C", 0.1667, 0.1667, 0.1297], ["C", 0.3333, 0.5, 0.1297], ["C", 0.5, 0.8333, 0.1297], ["C", 0.5, 0.3333, 0.1297], ["C", 0.6667, 0.6667, 0.1297], ["C", 0.8333, 0.0, 0.1297], ["C", 0.6667, 0.1667, 0.1297], ["C", 0.8333, 0.5, 0.1297], ["C", 0.0, 0.8333, 0.1297], ["C", 0.0, 0.3333, 0.1297], ["Si", 0.1667, 0.6667, 0.1729], ["Si", 0.3333, 0.0, 0.1729], ["Si", 0.1667, 0.1667, 0.1729], ["Si", 0.3333, 0.5, 0.1729], ["Si", 0.5, 0.8333, 0.1729], ["Si", 0.5, 0.3333, 0.1729], ["Si", 0.6667, 0.6667, 0.1729], ["Si", 0.8333, 0.0, 0.1729], ["Si", 0.6667, 0.1667, 0.1729], ["Si", 0.8333, 0.5, 0.1729], ["Si", 0.0, 0.8333, 0.1729], ["Si", 0.0, 0.3333, 0.1729], ["C", 1.0, 0.5, 0.1871], ["C", 0.1667, 0.8333, 0.1871], ["C", 0.0, 0.0, 0.1871], ["C", 0.1667, 0.3333, 0.1871], ["C", 0.3333, 0.6667, 0.1871], ["C", 0.3333, 0.1667, 0.1871], ["C", 0.5, 0.5, 0.1871], ["C", 0.6667, 0.8333, 0.1871], ["C", 0.5, 1.0, 0.1871], ["C", 0.6667, 0.3333, 0.1871], ["C", 0.8333, 0.6667, 0.1871], ["C", 0.8333, 0.1667, 0.1871], ["Si", 1.0, 0.5, 0.2305], ["Si", 0.1667, 0.8333, 0.2305], ["Si", 0.0, 0.0, 0.2305], ["Si", 0.1667, 0.3333, 0.2305], ["Si", 0.3333, 0.6667, 0.2305], ["Si", 0.3333, 0.1667, 0.2305], ["Si", 0.5, 0.5, 0.2305], ["Si", 0.6667, 0.8333, 0.2305], ["Si", 0.5, 1.0, 0.2305], ["Si", 0.6667, 0.3333, 0.2305], ["Si", 0.8333, 0.6667, 0.2305], ["Si", 0.8333, 0.1667, 0.2305], ["C", 0.1667, 0.6667, 0.2449], ["C", 0.3333, 0.0, 0.2449], ["C", 0.1667, 0.1667, 0.2449], ["C", 0.3333, 0.5, 0.2449], ["C", 0.5, 0.8333, 0.2449], ["C", 0.5, 0.3333, 0.2449], ["C", 0.6667, 0.6667, 0.2449], ["C", 0.8333, 0.0, 0.2449], ["C", 0.6667, 0.1667, 0.2449], ["C", 0.8333, 0.5, 0.2449], ["C", 0.0, 0.8333, 0.2449], ["C", 0.0, 0.3333, 0.2449], ["H", 0.1667, 0.6667, 0.2694], ["H", 0.3333, 0.0, 0.2694], ["H", 0.1667, 0.1667, 0.2694], ["H", 0.3333, 0.5, 0.2694], ["H", 0.5, 0.8333, 0.2694], ["H", 0.5, 0.3333, 0.2694], ["H", 0.6667, 0.6667, 0.2694], ["H", 0.8333, 0.0, 0.2694], ["H", 0.6667, 0.1667, 0.2694], ["H", 0.8333, 0.5, 0.2694], ["H", 0.0, 0.8333, 0.2694], ["H", 0.0, 0.3333, 0.2694], ["Zr", 0.4782, 0.562, 0.8217], ["O", 0.002, 0.9885, 0.6661], ["O", 0.6119, 0.7602, 0.7424], ["O", 0.1643, 0.8187, 0.6659], ["O", 0.7482, 0.1427, 0.7847], ["Ti", 0.8444, 0.3388, 0.6895], ["O", 0.4782, 0.1949, 0.9018], ["O", 0.1877, 0.8324, 0.962], ["O", 0.2319, 0.5737, 0.9078], ["Zr", 0.4781, 0.1629, 0.6941], ["O", 0.6678, 0.5317, 0.9028], ["O", 0.7431, 0.3452, 0.8381], ["O", 0.4945, 0.7271, 0.7962], ["O", 0.5279, 0.9697, 0.9063], ["Zr", 0.6621, 0.9539, 0.8091], ["O", 0.6688, 0.7418, 0.8467], ["O", 0.1817, 0.2708, 0.7314], ["O", 0.1529, 0.2376, 0.848], ["O", 0.5415, 0.3367, 0.7215], ["O", 0.4891, 0.1684, 0.8015], ["O", 0.2397, 0.7603, 0.8493], ["O", 0.4599, 0.8679, 0.7167], ["N", 0.67, 0.3322, 0.6677], ["Zr", 0.9902, 0.8139, 0.6931], ["O", 0.3119, 0.65, 0.9617], ["O", 0.8217, 0.1592, 0.9615], ["O", 0.9148, 0.7895, 0.9019], ["O", 0.9849, 0.4769, 0.6642], ["Zr", 0.5944, 0.168, 0.7601], ["Ti", 0.927, 0.0747, 0.8679], ["Zr", 0.1383, 0.4055, 0.7527], ["Zr", 0.8048, 0.5225, 0.9329], ["O", 0.5103, 0.0094, 0.9628], ["Zr", 0.0921, 0.8368, 0.8789], ["O", 0.0189, 0.2206, 0.8986], ["Zr", 0.887, 0.3298, 0.8085], ["O", 0.4895, 0.5132, 0.9621], ["O", 0.1867, 0.0542, 0.9047], ["Ti", 0.6233, 0.3661, 0.8144], ["N", 0.7323, 0.3791, 0.7778], ["Ti", 0.3732, 0.5264, 0.9333], ["O", 0.5049, 0.0068, 0.6653], ["Ti", 0.8172, 0.852, 0.7445], ["O", 0.9607, 0.9363, 0.8506], ["O", 0.8402, 0.4755, 0.7153], ["Ti", 0.1101, 0.66, 0.817], ["O", 0.1439, 0.3004, 0.6653], ["Ti", 0.1518, 0.6658, 0.9349], ["N", 0.2143, 0.8236, 0.7916], ["Zr", 0.3652, 0.9656, 0.8218], ["Zr", 0.71, 0.7284, 0.8923], ["O", 0.5136, 0.6992, 0.9097], ["N", 0.0277, 0.5188, 0.7816], ["O", 0.8323, 0.1133, 0.8391], ["O", 0.8005, 0.8967, 0.789], ["Ti", 0.4609, 0.769, 0.7548], ["Zr", 0.0299, 0.1676, 0.6995], ["O", 0.6855, 0.3528, 0.9611], ["Zr", 0.1651, 0.4181, 0.8742], ["O", 0.5074, 0.9467, 0.7766], ["O", 0.3127, 0.4239, 0.7908], ["Ti", 0.1822, 0.2413, 0.8057], ["Zr", 0.6845, 0.994, 0.9358], ["O", 0.6626, 0.1565, 0.7156], ["O", 0.3356, 0.1576, 0.6646], ["O", 0.9992, 0.5261, 0.9623], ["O", 0.2688, 0.0271, 0.8519], ["O", 0.3133, 0.1512, 0.9609], ["N", 0.2542, 0.8327, 0.9064], ["Zr", 0.8492, 0.773, 0.8179], ["O", 0.9795, 0.3228, 0.7196], ["N", 0.8267, 0.157, 0.6681], ["O", 0.035, 0.2581, 0.789], ["N", 0.31, 0.3668, 0.9056], ["O", 0.2813, 0.6163, 0.7374], ["O", 0.9779, 0.7011, 0.8374], ["O", 0.0541, 0.4557, 0.8408], ["O", 0.9968, 0.6023, 0.9079], ["Zr", 0.3533, 0.2308, 0.8763], ["O", 0.5202, 0.5057, 0.6653], ["Zr", 0.6636, 0.5071, 0.6949], ["O", 0.7862, 0.9606, 0.8977], ["O", 0.8273, 0.6669, 0.9628], ["Zr", 0.3991, 0.7844, 0.8825], ["O", 0.3589, 0.5779, 0.855], ["O", 0.8379, 0.6619, 0.6634], ["O", 0.1889, 0.3494, 0.962], ["O", 0.9407, 0.7703, 0.7755], ["Ti", 0.6773, 0.9981, 0.6904], ["Zr", 0.3743, 0.0271, 0.9302], ["O", 0.1088, 0.7621, 0.7245], ["O", 0.6595, 0.8525, 0.6649], ["O", 0.4563, 0.3612, 0.838], ["Zr", 0.8886, 0.5693, 0.7563], ["O", 0.6639, 0.8411, 0.963], ["O", 0.3704, 0.0587, 0.7368], ["O", 0.0308, 0.9687, 0.7271], ["O", 0.515, 0.9247, 0.8429], ["N", 0.8059, 0.6973, 0.7222], ["O", 0.6735, 0.5688, 0.8074], ["Zr", 0.1758, 0.9441, 0.758], ["O", 0.8153, 0.9992, 0.7182], ["Zr", 0.1372, 0.1764, 0.9336], ["Zr", 0.2702, 0.7376, 0.6994], ["O", 0.1826, 0.0867, 0.7892], ["O", 0.3213, 0.6617, 0.6644], ["O", 0.0026, 0.0245, 0.9623]]}, "definitions": "The barrier for holes is the channel's valence edge less the insulator's, and that for electrons is the insulator's conduction edge less the channel's. By our own rule, the glass's valence edge passes over one filled level for every 20 anions, which in oxides usually puts it 0.2 to 0.7 eV under the highest, and with nitrogen can put it further. Its conduction edge passes over up to as many empty levels that are spread over fewer than ten atoms.", "run_times": ["r²SCAN and HSE06 on the channel's crystal (8 atoms): 8 s on 16 vCPUs (Intel Xeon).", "melt, quench and vibrations of the glass with PET-MAD, 6 runs (99 atoms): 1,753 to 3,005 s each on 4 vCPUs (AMD EPYC).", "r²SCAN relaxation of the glass in the DFT code, 6 runs (99 atoms): 328 to 1,678 s each on 16 vCPUs (Intel Xeon).", "levels of the glass in the DFT code, once with HSE06 and twice with dielectric-dependent PBE0, 6 runs (99 atoms): 212 to 726 s each on 16 vCPUs (AMD EPYC, Intel Xeon).", "melt and quench of the insulator on the channel with PET-MAD, 10 runs (275 atoms): 1,166 to 2,054 s each on 16 vCPUs (AMD EPYC, Intel Xeon).", "r²SCAN relaxation of the stack in the DFT code, 10 runs (371 atoms): 227 to 469 s each on 16 vCPUs (AMD EPYC, Intel Xeon)."]}